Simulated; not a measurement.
{"formula": "CuAlSe2", "space_group": "P-4m2", "property": "electric field gradients and quadrupole couplings", "method": {"name": "r²SCAN+rVV10", "program": "dft", "known_error": "In our tests on 74 crystals, 83 quadrupole couplings of various elements lay typically 10% from the measured ones, and within 25% four times in five, though small ones can be far off."}, "notes": ["The gradients are for atoms at rest. Vzz is the tensor's principal value of largest size. A coupling is the size of eQVzz/h, for the isotope's tabulated quadrupole moment Q (Stone, IAEA, INDC(NDS)-0833, 2021).", "The remaining notes are on the crystal's structure and ground state.", "r²SCAN+rVV10 puts Cu's and Ag's filled d levels too high, so such a compound's gap is typically 0.6 to 1.1 eV too narrow, and can close."], "structure": {"cell": {"a": 3.868, "c": 5.691}, "sites": [["Cu", "1a", 0, 0, 0], ["Al", "1b", 0.5, 0.5, 0], ["Se", "2g", 0, 0.5, 0.2667]], "relaxed_in": "r²SCAN+rVV10", "starting_structure": "a calculated one from the Alexandria database"}, "values": {"sites": {"Cu": {"Vzz_1e21_V_per_m2": -2.34, "asymmetry": 0.0, "Vzz_axis": "along c", "isotope": "63Cu", "quadrupole_coupling_size_MHz": 12.4, "highest_NQR_line_MHz": 6.22}, "Al": {"Vzz_1e21_V_per_m2": 0.33, "asymmetry": 0.0, "isotope": "27Al", "quadrupole_coupling_size_MHz": 1.16, "highest_NQR_line_MHz": 0.348}, "Se": {"Vzz_1e21_V_per_m2": -7.39, "asymmetry": 0.03}}}, "ground_state": {"method": "r²SCAN+rVV10", "program": "dft", "energy_above_hull_meV_per_atom": 100, "magnetic_order": "none"}, "notes_on_the_results": {"notes": ["By Löwdin's projections, Cu's d orbitals hold 9.80 electrons, and dxy + dx²−y² − (dxz + dyz)/2 − dz² is −0.02, with z along the axis of Vzz. These counts move charge from anions to cations, so they compare only between sites with like neighbours, and to about 0.03 electron. A positive imbalance makes Vzz more positive, but uneven p orbitals, which aren't counted, often outweigh it.", "The remaining notes are on the crystal's structure and ground state.", "The crystal lies 100 meV per atom above another structure of this formula, a measured one (COD 1542202) in space group I-42d."]}, "run_times": {"this_property": ["r²SCAN+rVV10 single point with electric field gradients (4 atoms, 490 k-points): 14 s on 4 vCPUs (Intel Xeon).", "r²SCAN+rVV10 single point (4 atoms, 490 k-points): 10 s on 4 vCPUs (AMD EPYC).", "Together these used 96 vCPU-seconds."]}}